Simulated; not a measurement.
{"formula": "TlGdSe2", "space_group": "R-3m", "property": "vacancy", "of": {"defect": "Gd vacancy", "charge": 0}, "method": {"name": "r²SCAN+rVV10 supercell, relaxed in a fixed cell", "program": "dft", "known_error": "In 25 pure metals the vacancy's energy was 0.3 eV from the measured one on average and up to 1.1 eV off, and five vacancies other than O's in compounds with a gap were 0.2 to 1.1 eV too low; no alloy or metallic compound was checked, and of magnetic compounds only two oxides, whose O vacancies were 0.3 and 0.9 eV too high."}, "notes": ["Only the neutral defect was calculated, though in a crystal with a gap a charged one may cost less.", "The values leave out spin–orbit coupling.", "The remaining notes are on the crystal's structure and ground state.", "The gap in r²SCAN+rVV10 is typically 20 to 30% too narrow, by our tests.", "r²SCAN+rVV10 can choose the wrong magnetic order, or give one to a crystal that really has none."], "caution": "The crystal's structure or ground state is in some doubt; see the notes after the results.", "values": {"formation_energy_with_its_atom_put_in_its_element_eV": null, "element_as": null, "change_of_net_moment_muB": null}, "structure": {"cell": {"a": 4.182, "c": 23.038}, "sites": [["Tl", "3a", 0, 0, 0], ["Gd", "3b", 0, 0, 0.5], ["Se", "6c", 0, 0, 0.236]], "relaxed_in": "r²SCAN+rVV10", "starting_structure": "a calculated one from the Materials Project"}, "ground_state": {"method": "r²SCAN+rVV10", "program": "dft", "energy_above_hull_meV_per_atom": 0, "magnetic_order": "antiferromagnetic"}, "notes_on_the_results": {"notes": ["Its energy isn't settled. The electrons or holes that it frees crowd the bands of so small a supercell, which can make its energy far too high. In a supercell of 64 atoms that repeats every 11.1 Å, the calculation gave 6.48 eV for the vacancy, against ferromagnetic hcp Gd (space group P6_3/mmc). That is after 1.39 eV was taken off, by an estimate, for electrons or holes that crowd the bands. The cell's net moment changed by 6.94 μB. A lone vacancy's energy in this crystal may be very different, so nothing here counts as a value. A learned potential (PET-OMat) gave DFT its first guess. Six further starting structures for DFT had a new bond between two of the vacancy's anions, or one anion moved into the empty site. Those gave no clearly lower form.", "The remaining notes are on the crystal's structure and ground state.", "In rougher runs, whose k-points may differ, another magnetic order lies only 0.5 meV per Gd above the one that is given, and has a gap in r²SCAN+rVV10 that is about 0.5 eV wider."]}, "run_times": {"this_property": ["The learned potential PET-OMat, relaxations of a supercell with a vacancy (63 atoms, 1 defect position): 29 s on 16 vCPUs (Intel Xeon).", "r²SCAN+rVV10 relaxation in a fixed cell, 9 runs (4 k-points, spin-polarised): from 43 s (63 atoms, 4 steps) to 6.5 min (63 atoms, 16 steps) on 16 vCPUs, summing to 25 min.", "r²SCAN+rVV10 single point, 12 runs (spin-polarised): from 11 s (8 atoms, 96 k-points) to 2.3 min (63 atoms, 12 k-points) on 16 vCPUs, summing to 12 min.", "r²SCAN+rVV10 single point (8 atoms, 32 k-points, spin-polarised): 18 s on 4 vCPUs (Intel Xeon).", "Together these used 10 vCPU-hours.", "Its runs, timed or not, include those on the perfect crystal, but not any shared ones behind its element's energy."]}}